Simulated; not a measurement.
{"formula": "CsBa2Mn2H11", "space_group": "I4/mmm", "property": "Bader charges", "method": {"name": "r²SCAN, with Bader's analysis of the density", "program": "our DFT code", "known_error": "In our tests on over 100 crystals, our DFT code's and VASP's mean charges of an element differed by 0.01 e in the median, and by about 0.3 e at most, in perchlorates, where our DFT code's match a calculation with all the electrons."}, "notes": ["Sites are numbered by element in the order of the structure's list, and are given only where an element's atoms differ by 0.05 e or more.", "A Bader charge is not an oxidation state: in a salt it's usually smaller, and in an alloy it also counts how the atoms share the space.", "Our own script averages the atoms' charges, and gives any maximum of the density on a bond between two like atoms of a non-metal or metalloid to those atoms.", "Electrons between the atoms, as in an electride, count as an atom's unless the density has a maximum there.", "The remaining notes are on the crystal's structure and ground state.", "r²SCAN can give a metal moments that are too large, or that the real one lacks, and can choose the wrong order."], "caution": "The crystal's structure or ground state is in some doubt; see the notes after the results.", "structure": {"cell": {"a": 5.906, "c": 14.531}, "sites": [["Cs", "2a", 0, 0, 0], ["Ba", "4d", 0, 0.5, 0.25], ["Mn", "4e", 0, 0, 0.3789], ["H", "2b", 0, 0, 0.5], ["H", "4e", 0, 0, 0.2549], ["H", "16m", 0.2061, 0.2061, 0.3679]], "relaxed_in": "r²SCAN", "starting_structure": "a calculated one, made by putting other elements into a structure from the Materials Project or the Crystallography Open Database and relaxing it with the learned potential PET-OMat"}, "values": {"mean_charges_e": {"Cs": 0.82, "Ba": 1.43, "Mn": 1.19, "H": -0.55}, "charges_of_unlike_sites_e": {"H1": -0.46, "H2": -0.57, "H3": -0.56}, "mean_basin_volumes_Å3": {"Cs": 40.4, "Ba": 27.0, "Mn": 12.0, "H": 11.7}}, "ground_state": {"method": "r²SCAN", "program": "our DFT code", "energy_above_hull_meV_per_atom": 35, "magnetic_order": "ferromagnetic"}, "notes_on_the_results": {"notes": ["The basins leave out 3% of the cell, where the density is under 0.001 electrons per bohr³.", "The remaining notes are on the crystal's structure and ground state.", "The ground state's bands, in r²SCAN, touch or overlap only slightly, and that functional can close a real gap."]}, "run_times": {"this_property": ["Our DFT code, r²SCAN single point with Bader charges (16 atoms, 512 k-points, spin-polarised): 17 s on 16 vCPUs (AMD EPYC)."]}}